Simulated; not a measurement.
{"formula": "TiRhP", "space_group": "Pnma", "property": "plasma frequency and Fermi velocity", "method": {"name": "r²SCAN", "program": "The DFT code and BoltzTraP2 26.3.1", "known_error": "In our tests on 28 metals, its plasma frequencies missed the measured ones by 13% in the median and were mostly too high, most of all in the magnets Fe and FeSn, at 1.7 and 2.6 times the measured."}, "notes": ["BoltzTraP2 interpolated the bands from 564 irreducible k-points. The sums over the Fermi surface are at 300 K, without spin–orbit coupling. The plasma frequency is Drude's, unscreened. All electrons are taken to have one mean free path λ, which isn't calculated. Correlations that make electrons heavier are left out."], "caution": "Some of these results are doubtful; see the notes after them.", "structure": {"cell": {"a": 6.232, "b": 3.674, "c": 7.164}, "sites": [["Ti", "4c", 0.0287, 0.25, 0.1756], ["Rh", "4c", 0.1455, 0.25, 0.5645], ["P", "4c", 0.255, 0.25, 0.8762]], "relaxed_in": "r²SCAN", "starting_structure": "a calculated one, made by putting other elements into a structure from the Materials Project or the Crystallography Open Database and relaxing it with the learned potential PET-OMat"}, "values": {"plasma_frequency_eV": 1.12, "rms_fermi_velocity_1e5_m_per_s": 2.3, "resistivity_times_mean_free_path_1e-16_ohm_m2": 95.3, "lowest_plasma_frequency_eV": 1.04, "highest_plasma_frequency_eV": 1.21, "resistivity_times_mean_free_path_along_best_axis_1e-16_ohm_m2": 86.7, "resistivity_times_mean_free_path_along_worst_axis_1e-16_ohm_m2": 110}, "ground_state": {"method": "r²SCAN", "program": "dft", "energy_above_hull_meV_per_atom": 0, "magnetic_order": "none"}, "notes_on_the_results": {"notes": ["The plasma frequency is 1.21 eV along a, 1.11 along b and 1.04 along c, with a root mean square of 1.12. On their own k-mesh, these sums have 0.13 states per eV and atom at the Fermi level.", "The resistivity times λ is 86.7 × 10⁻¹⁶ Ω m² along a, 92.1 along b and 110 along c, with a harmonic mean of 95.3.", "In this method it has few carriers, whose number rests on a slight overlap of the bands, so these figures are only rough.", "The remaining notes are on the crystal's structure and ground state.", "The ground state's bands, in r²SCAN, touch or overlap only slightly, and that functional can close a real gap."]}, "run_times": {"this_property": ["r²SCAN single point with band energies, 5 runs (12 atoms, 280 k-points): from 7 s (bands at 90 k-points) to 17 s (bands at 564 k-points) on 16 vCPUs (AMD EPYC), summing to 55 s.", "BoltzTraP2, band interpolation and Boltzmann transport, 3 runs (12 atoms, 6 bands): from 4 s (90 irreducible k-points) to 5 s (564 irreducible k-points) on 4 vCPUs (AMD EPYC), summing to 14 s.", "Together these used 16 vCPU-minutes."]}}